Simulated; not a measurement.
{"formula": "LaNiIrGa2", "space_group": "I-4m2", "property": "plasma frequency and Fermi velocity", "method": {"name": "r²SCAN", "program": "The DFT code and BoltzTraP2 26.3.1", "known_error": "In our tests on 28 metals, its plasma frequencies missed the measured ones by 13% in the median and were mostly too high, most of all in the magnets Fe and FeSn, at 1.7 and 2.6 times the measured."}, "notes": ["BoltzTraP2 interpolated the bands from 210 irreducible k-points. The sums over the Fermi surface are at 300 K, without spin–orbit coupling. The plasma frequency is Drude's, unscreened. All electrons are taken to have one mean free path λ, which isn't calculated. Correlations that make electrons heavier are left out."], "caution": "The crystal's structure or ground state is in some doubt; see the notes after the results.", "values": {"plasma_frequency_eV": 4.28, "rms_fermi_velocity_1e5_m_per_s": 4.35, "resistivity_times_mean_free_path_1e-16_ohm_m2": 13.2, "lowest_plasma_frequency_eV": 3.49, "highest_plasma_frequency_eV": 5.54, "resistivity_times_mean_free_path_along_best_axis_1e-16_ohm_m2": 8.88, "resistivity_times_mean_free_path_along_worst_axis_1e-16_ohm_m2": 17.5}, "structure": {"cell": {"a": 4.163, "c": 10.528}, "sites": [["La", "2a", 0, 0, 0], ["Ni", "2c", 0, 0.5, 0.25], ["Ir", "2d", 0, 0.5, 0.75], ["Ga", "4e", 0, 0, 0.3711]], "relaxed_in": "r²SCAN", "starting_structure": "a calculated one from the Alexandria database"}, "ground_state": {"method": "r²SCAN", "program": "dft", "energy_above_hull_meV_per_atom": 34, "magnetic_order": "none"}, "notes_on_the_results": {"notes": ["The plasma frequency is 3.49 eV in the ab plane and 5.54 along c, with a root mean square of 4.28. On their own k-mesh, these sums have 0.68 states per eV and atom at the Fermi level.", "The resistivity times λ is 17.5 × 10⁻¹⁶ Ω m² in the ab plane and 8.88 along c, with a harmonic mean of 13.2.", "The remaining notes are on the crystal's structure and ground state.", "Another structure of this formula, one built by analogy with a form of LaNiRhGa₂, in space group P4/nmm, lies 33 meV per atom below the crystal."]}, "run_times": {"this_property": ["r²SCAN single point with band energies, 3 runs (5 atoms, 512 k-points): from 15 s (bands at 89 k-points) to 31 s (bands at 210 k-points) on 4 vCPUs (Intel Xeon), summing to 75 s.", "BoltzTraP2, band interpolation and Boltzmann transport, 2 runs (5 atoms, 5 bands): 6 s (89 irreducible k-points) and 6 s (210 irreducible k-points) on 4 vCPUs (Intel Xeon).", "Together these used 5.8 vCPU-minutes."]}}